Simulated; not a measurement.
{"formula": "AgMg4(AsO4)3", "space_group": "I-42d", "property": "band gap under pressure", "method": {"name": "r²SCAN, from cells of slightly less and more volume with the shape and atoms relaxed, at 0 K", "program": "dft", "known_error": "In our tests of r²SCAN on nine mostly stiff crystals without moments, the gap's dE/d ln V was on average 1.0 eV from the measured one and its dE/dP 7 meV per GPa, though a soft crystal's error per GPa can be many times that."}, "notes": ["The remaining notes are on the crystal's structure and ground state.", "r²SCAN puts Cu's and Ag's filled d levels too high, so such a compound's gap is typically 0.8 to 1.5 eV too narrow, and can close."], "structure": {"cell": {"a": 6.813, "c": 19.459}, "sites": [["Ag", "4a", 0, 0, 0], ["Mg", "8c", 0, 0, 0.2704], ["Mg", "8d", 0.2583, 0.25, 0.125], ["As", "4b", 0, 0, 0.5], ["As", "8d", 0.841, 0.25, 0.125], ["O", "16e", 0.0055, 0.1977, 0.1887], ["O", "16e", 0.0479, 0.2162, 0.3503], ["O", "16e", 0.0617, 0.2064, 0.5432]], "relaxed_in": "r²SCAN", "starting_structure": "a guess, made by putting other elements into another crystal's structure, and relaxing or resizing it with learned potentials"}, "values": {"gap_slope_with_pressure_meV_per_GPa": 15.4, "gap_slope_with_log_volume_eV": -1.92, "least_direct_gap_slope_with_log_volume_eV": -2.95, "hydrostatic_bulk_modulus_GPa": 125}, "ground_state": {"method": "r²SCAN", "program": "dft", "energy_above_hull_meV_per_atom": 0, "band_gap_eV": 2.62, "magnetic_order": "none"}, "notes_on_the_results": {"notes": ["With 2% less and more volume (steps of 0.02 in ln V), and the shape and atoms relaxed, the pressure changes by +2.61 and −2.38 GPa, which is a bulk modulus of 125 GPa. Each 1% of volume changes a by 0.27% and c by 0.46%.", "The r²SCAN gap changes by +39 meV when squeezed and by −37 meV when stretched, so dE/d ln V is −1.92 eV and dE/dP is 15.4 meV per GPa.", "The least direct gap changes by +61 meV when squeezed and by −57 meV when stretched, so its dE/d ln V is −2.95 eV and its dE/dP is 23.6 meV per GPa."]}, "run_times": {"this_property": ["r²SCAN relaxation in a fixed cell, 5 runs (40 atoms, 100 k-points): from 19 s (1 step) to 77 s (4 steps) on 16 vCPUs, summing to 4.5 min.", "r²SCAN single point with band energies, 3 runs (40 atoms, 32 k-points, bands at 19 k-points): 9 to 14 s each on 16 vCPUs (AMD EPYC), summing to 33 s.", "Together these used 81 vCPU-minutes."]}}